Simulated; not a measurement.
{"title": "CF₂ inserting into the Si–O back bond of (*O)₂SiF₂, on α-quartz SiO₂(0001) with 9.7 geminal silanols per nm²", "sort": "insertion into a back bond", "process": "chemical etching, by neutral molecules or atoms in a vacuum, with no ions, light or solvent", "equation": "(*O)₂SiF₂ + CF₂(g) → (*O)SiF₂–CF₂–*O", "notation": "A star marks an atom that is bound to the rest of the solid, a dot a dangling bond, and (g) one molecule or atom in the gas.", "surface": "α-quartz SiO₂(0001) with 9.7 geminal silanols per nm². On the reacting Si atom, F and F took the place of OH and OH.", "molecules": ["CF₂, difluorocarbene"], "series": [{"series": "An insertion into one of a surface atom's bonds (the etchant: CF₂; the atom's end groups: F₂; the atom's bonds to the solid: 2; the kind of bond: one to the solid)", "what_changes": "the surface and its site", "here": "α-quartz SiO₂(0001) with 9.7 geminal silanols per nm²; site 1; (*O)₂SiF₂; bond to *O (a back bond)"}, {"series": "An insertion into one of a surface atom's bonds (the etchant: CF₂; the surface: α-quartz SiO₂(0001) with 9.7 geminal silanols per nm²; the site: 1; the atom's end groups at first: F₂; the kind of bond: one to the solid; the earlier steps' gas: HF)", "what_changes": "the number of earlier steps on that atom", "here": "0, (*O)₂SiF₂, bond to *O (a back bond)"}], "method": {"slab": "The slab was cut from the bulk crystal, with five planes of Si. Its lowest layers are held at the bulk's places, and their cut bonds are capped with OH. Its top was annealed with the learned potential PET-MAD-S 1.6, and r²SCAN+rVV10 then chose among several forms. For this record DFT relaxed all but the 56 held atoms of the slab's 145 (Si₃₅H₂₆O₈₂F₂), in a periodic cell of 12.88 by 12.88 Å at 120° (1.44 nm²) that is 25 Å high. The cell's sides and the held atoms' places were set beforehand, with our DFT code, another plane-wave PAW code.", "dft": "Plane-wave PAW DFT in VASP 6.6.1, with a cutoff of 500 eV, the Γ point alone, Gaussian smearing of 0.01 eV and a dipole correction. Each gas is one molecule in a box, at the same cutoff. The PAW datasets are VASP's C_GW_new, F_GW_new, H_GW, O_GW_new and Si, whose projectors are applied in real space on slabs. Structures were converged on r²SCAN+rVV10's own forces, to 0.03 eV/Å unless a doubt says otherwise, by our optimiser, in which a learned potential only chooses the next point. Each energy is then a single point from a fresh start, with its total moment held at a whole number. Where a closed shell on a slab had orbitals that polarise easily, or a narrow gap, a start with opposed moments was tried too, and a triplet if that won, if the gap was narrow or, in r²SCAN+rVV10, if one atom had filled and empty levels close together. A molecule with a small gap was tried at other total moments. Other methods began from r²SCAN+rVV10's moments, and on a slab kept an open shell's total. The lowest state is given, and that search can miss a lower one. The values in HSE06-D3(BJ), rev-vdW-DF2 and RPBE are such single points on r²SCAN+rVV10's structures, and not those methods' own minima or saddles. RPBE has no dispersion term, so can put a state that dispersion binds, as it does a large adsorbed molecule, far too high. Short launches in RPBE start each run, seed its spins, and print the charges of r²SCAN+rVV10's orbitals, which they then hold still. Their energies and forces, of which VASP can warn, aren't used. HSE06's exact exchange is on VASP's coarser grid (PRECFOCK = Fast), which by an estimate puts about 1% of such cases off by 0.02 to 0.05 eV, or over 10% of a small value.", "search": "Paths were searched with the potential PET-MAD (PET-MAD-S 1.6, learned from r²SCAN without spin), with D3(BJ) added. From 2 choices of reacting atoms it relaxed 192 poses with the bonds half made, tried to climb from 21 of them to saddles, and drove the bonds from 16 other starts, and found 18 paths, repeats included. 5 of the lowest paths were then tried in DFT. The record gives one that runs downhill from the gas if there is one, and otherwise the lowest, preferring those without side reactions. Each saddle has a negative curvature in DFT, and was followed down on both sides. A lower path, or another reaction altogether, may exist. Any barrier between the gas and the path's start wasn't searched for in DFT. Beside those counts, a second search from 27 new starts, with another learned potential, offered DFT one further path. The lowest product was also sought by a second search, from new starts.", "clusters": "A value “on a cluster” is the slab's in HSE06-D3(BJ), plus the named method's less HSE06-D3(BJ)'s on CH4F4O2Si2, which is cut from each structure around the reacting atoms, with H on its 4 cut bonds. A gas is its own cluster. Those runs are PySCF's, all-electron and scalar-relativistic (X2C), with density fitting and no counterpoise correction. The functionals are in x2c-TZVPPall with added diffuse functions, and the VV10 and rVV10 terms are evaluated on densities that were converged without them. CCSD(T) is on restricted Hartree–Fock orbitals in x2c-TZVPPall, with a frozen core, and without the empty natural orbitals that MP2 and HSE06 hardly fill. MP2 adds those orbitals and the step to x2c-QZVPPall with diffuse functions, without extrapolating. Whatever the cluster leaves out, such as most of a molecule's binding by dispersion, stays the hybrid's. As a test of the cut, the change from r²SCAN+rVV10 to HSE06-D3(BJ) in the barrier differs by 0.03 eV between cluster and slab, or 3% of that value. In six steps of deposition, ωB97M-V's values on a cluster lay a mean 0.07 eV (6%) from its values on the whole slab in our DFT code, mostly binding more, and 0.19 eV (25%) for one adsorption.", "zero_point_terms": "They are harmonic, from the vibrations of 9 atoms at and around the reacting bonds, with all the others held. DFT's are from central differences of 0.03 Å, which soften the turning of an X–H, so that a free H₂'s or HF's reads up to about 200i cm⁻¹. "}, "known_errors": ["Where 17 saddles from the same search were set against experiments, mostly for small molecules on silicon and metals, r²SCAN+rVV10's energy from the gas was off by 0.38 eV on average (70% of their mean size), and too low in 16. Against seven measured activation energies of eliminations from silanes, halodisilanes and germanes in the gas, r²SCAN+rVV10 with zero-point terms was off by 0.18 eV on average (8%), and missed our mark on the changes between like reactions (0.28 eV off, or about 100% of their mean size). On those molecules ωB97M-V (7%) and CCSD(T) (5%) met our marks. These checks, and any counts of repeated searches, are from calculations in our DFT code, another code. The quickest 26 of 28 steps that were searched afresh in both codes had the same sort of outcome, though in one a search found only a part of the path. Their r²SCAN+rVV10 barriers and other energies differed by a mean 0.018 eV (under 2%), and by at most 0.05 eV but for two reaction energies (0.13 and 0.28 eV), whose searches probably found different products. The other 2 weren't compared.", "In a random 44 steps with a whole barrier, a harder search from another seed moved that by a mean 0.04 eV (3%), and lowered no highest saddle by over 0.05 eV, but in two it found only a barrier 0.3 or 0.5 eV (5 or 48%) higher. Of eight with a partial or stray path, it lowered one by 1.05 eV (75% of those barriers' mean). Of 11 with no barrier, it gave a saddle in one. ", "Energies are electronic ones, extrapolated to no smearing, with no zero-point, thermal or entropy terms and no spin–orbit coupling. They hold for this slab and coverage, and the slab's size wasn't varied for this case."], "doubts": ["Some of these results are doubtful; see the notes after them."], "reacting_bonds": {"mechanism_searched": "The bond parts, and CF₂ bridges its two atoms.", "site_and_mechanism": "directly", "bonds_to_form": ["Si85–C146", "O77–C146"], "bonds_to_break": ["Si85–O77"]}, "outcome": "One saddle was found on the path.", "values": [{"quantity": "barrier", "definition": "The energy of the saddle less that of the adsorbed complex. The path itself starts 0.66 eV above the latter, and no barrier between those two was calculated.", "eV": {"r²SCAN+rVV10": 1.09, "CCSD(T) on a cluster": 1.6, "HSE06-D3(BJ)": 1.25, "rev-vdW-DF2": 1.11, "RPBE": 1.64, "ωB97M-V on a cluster": 1.47}, "agreement": "The slab's 3 methods with dispersion span 0.16 eV, or 15% of r²SCAN+rVV10's value.", "zero_point_term_to_add_eV": {"r²SCAN+rVV10": 0.03}}, {"quantity": "saddle's energy from the gas", "definition": "The energy of the saddle less that of the reactants apart. It's negative where the saddle lies below the gas's level.", "eV": {"r²SCAN+rVV10": 0.58, "CCSD(T) on a cluster": 1.16, "HSE06-D3(BJ)": 0.81, "rev-vdW-DF2": 0.66, "RPBE": 1.53, "ωB97M-V on a cluster": 1.03}, "agreement": "The slab's 3 methods with dispersion agree on the sign, and span 0.23 eV, or 40% of r²SCAN+rVV10's value. RPBE, without dispersion, has the same sign as r²SCAN+rVV10.", "zero_point_term_to_add_eV": {"r²SCAN+rVV10": 0.08}}, {"quantity": "reverse barrier", "definition": "The energy of the saddle less that of the path's end.", "eV": {"r²SCAN+rVV10": 1.0, "CCSD(T) on a cluster": 1.12, "HSE06-D3(BJ)": 1.11, "rev-vdW-DF2": 0.95, "RPBE": 1.01, "ωB97M-V on a cluster": 1.09}, "agreement": "The slab's 3 methods with dispersion span 0.16 eV, or 16% of r²SCAN+rVV10's value.", "zero_point_term_to_add_eV": {"r²SCAN+rVV10": -0.04}}, {"quantity": "adsorption energy", "definition": "The energy of the adsorbed complex less that of the reactants apart. It's negative where the gas binds, before it reacts. Only places near the reacting sites were searched.", "eV": {"r²SCAN+rVV10": -0.51, "CCSD(T) on a cluster": -0.44, "HSE06-D3(BJ)": -0.45, "rev-vdW-DF2": -0.45, "RPBE": -0.11, "ωB97M-V on a cluster": -0.44}, "agreement": "The slab's 3 methods with dispersion agree on the sign, and span 0.06 eV, or 12% of r²SCAN+rVV10's value. RPBE, without dispersion, has the same sign as r²SCAN+rVV10.", "zero_point_term_to_add_eV": {"r²SCAN+rVV10": 0.05}}, {"quantity": "reaction energy", "definition": "The energy of the path's end less that of the reactants apart. It's negative where the step releases energy. The product is the minimum in which this path ends, and may not be the lowest.", "eV": {"r²SCAN+rVV10": -0.42, "CCSD(T) on a cluster": 0.04, "HSE06-D3(BJ)": -0.31, "rev-vdW-DF2": -0.28, "RPBE": 0.52, "ωB97M-V on a cluster": -0.06}, "agreement": "The slab's 3 methods with dispersion agree on the sign, and span 0.14 eV, or 33% of r²SCAN+rVV10's value. RPBE, without dispersion, has the opposite sign to r²SCAN+rVV10. CCSD(T) on a cluster has the opposite sign to r²SCAN+rVV10.", "zero_point_term_to_add_eV": {"r²SCAN+rVV10": 0.11}}, {"quantity": "reaction energy to the lowest product found", "definition": "The same equation's energy, to the lowest product of a separate search over sites and conformers, which a learned potential proposed and DFT relaxed. No path to that product was calculated. This case's series take this value. Its route or site: directly. In it O78 is bonded to C146 and Si66; Si85 is bonded to F145, F144, O77 and C146; C146 is bonded to O78, F147, F148 and Si85.", "eV": {"r²SCAN+rVV10": -0.81, "HSE06-D3(BJ)": -0.67, "rev-vdW-DF2": -0.68, "RPBE": 0.13}, "agreement": "The slab's 3 methods with dispersion agree on the sign, and span 0.14 eV, or 17% of r²SCAN+rVV10's value. RPBE, without dispersion, has the opposite sign to r²SCAN+rVV10."}], "rate_constants": {"about": "log₁₀ of rates in s⁻¹ over one saddle at one site, by harmonic transition-state theory. Each takes its method's energies, and r²SCAN+rVV10's quantum vibrations of the atoms that the zero-point terms cover, with those under 50 cm⁻¹ raised to that. The spread is that of the methods with dispersion. It isn't the whole error, since tunnelling, other paths, anharmonic motion and the other atoms' entropy are left out. None is given where a barrier is too low for the theory, or from a molecule that the method binds by under 3kT. They haven't been checked against measurements, and aren't rates of growth or etching.", "tables": [{"of": "From the gas over the saddle. It's for a free site and an ideal gas at 1 Torr, and holds while adsorbed molecules mostly desorb again. None is given where they would mostly fill the site.", "rates": [{"celsius": 25, "log10_per_second": {"r²SCAN+rVV10": -11.0, "CCSD(T) on a cluster": -20.8, "HSE06-D3(BJ)": -14.9, "rev-vdW-DF2": -12.5, "RPBE": -27.1, "ωB97M-V on a cluster": -18.6}, "spread_in_decades": 9.8}, {"celsius": 250, "log10_per_second": {"r²SCAN+rVV10": -6.2, "CCSD(T) on a cluster": -11.8, "HSE06-D3(BJ)": -8.4, "rev-vdW-DF2": -7.0, "RPBE": -15.4, "ωB97M-V on a cluster": -10.5}, "spread_in_decades": 5.6}, {"celsius": 600, "log10_per_second": {"r²SCAN+rVV10": -3.5, "CCSD(T) on a cluster": -6.9, "HSE06-D3(BJ)": -4.8, "rev-vdW-DF2": -4.0, "RPBE": -9.0, "ωB97M-V on a cluster": -6.1}, "spread_in_decades": 3.4}]}, {"of": "From the adsorbed complex over the saddle. The molecule can desorb instead, so this doesn't rank gases by how readily they react.", "rates": [{"celsius": 25, "log10_per_second": {"r²SCAN+rVV10": -7.8, "CCSD(T) on a cluster": -16.6, "HSE06-D3(BJ)": -10.6, "rev-vdW-DF2": -8.3, "RPBE": null, "ωB97M-V on a cluster": -14.3}, "spread_in_decades": 8.8}, {"celsius": 250, "log10_per_second": {"r²SCAN+rVV10": 0.1, "CCSD(T) on a cluster": -4.9, "HSE06-D3(BJ)": -1.5, "rev-vdW-DF2": -0.2, "RPBE": null, "ωB97M-V on a cluster": -3.6}, "spread_in_decades": 5.0}, {"celsius": 600, "log10_per_second": {"r²SCAN+rVV10": 4.3, "CCSD(T) on a cluster": 1.3, "HSE06-D3(BJ)": 3.3, "rev-vdW-DF2": 4.1, "RPBE": null, "ωB97M-V on a cluster": 2.1}, "spread_in_decades": 3.0}]}, {"of": "Backwards from the path's end over the saddle.", "rates": [{"celsius": 25, "log10_per_second": {"r²SCAN+rVV10": -3.7, "CCSD(T) on a cluster": -5.8, "HSE06-D3(BJ)": -5.6, "rev-vdW-DF2": -2.9, "RPBE": -4.0, "ωB97M-V on a cluster": -5.2}, "spread_in_decades": 2.9}, {"celsius": 250, "log10_per_second": {"r²SCAN+rVV10": 3.4, "CCSD(T) on a cluster": 2.2, "HSE06-D3(BJ)": 2.3, "rev-vdW-DF2": 3.9, "RPBE": 3.3, "ωB97M-V on a cluster": 2.6}, "spread_in_decades": 1.7}, {"celsius": 600, "log10_per_second": {"r²SCAN+rVV10": 7.2, "CCSD(T) on a cluster": 6.5, "HSE06-D3(BJ)": 6.6, "rev-vdW-DF2": 7.5, "RPBE": 7.1, "ωB97M-V on a cluster": 6.7}, "spread_in_decades": 1.0}]}]}, "states": {"about": "All of these are r²SCAN+rVV10's, unless a key names another method. An atom's number is its place in the cell, and a bonded neighbour is any atom within about 1.3 times the sum of the covalent radii, which at a saddle can be a mere contact. Energies count from the surface before the step, with any arriving gas far away. An imaginary wavenumber is from DFT's curvature along a direction that the optimiser's model gave, so its size is roughly a lower limit. Stiff vibrations are the harmonic ones above 1300 cm⁻¹, of the atoms around the reacting bonds alone. A slab's gap and edges are those of the whole thin slab at its k-points, surface states and underside included, so they aren't the material's own. Where a molecule has no bound empty level, its LUMO is a state of its box. The dipole is the whole cell's, and is positive where its positive end is on top. Bader's charges are from VASP's smooth valence density, in basins that critic2 found, and in tests lay up to 0.23 e from those of our DFT code (about 6% of Si's, and 10% of H's). ", "in_order": [{"state": "the surface before the step", "is": "a minimum", "lengths_Å": {"Si85–O77": 1.6}, "bonded_neighbours_Å": {"O77": "Si85 1.60, Si70 1.63", "Si85": "F145 1.58, F144 1.58, O77 1.60, O78 1.60"}, "bader_charges_e": {"O77": -1.62, "Si85": 3.27}, "gap_eV": {"r²SCAN+rVV10": 6.22, "HSE06-D3(BJ)": 7.41}, "band_edges_from_the_vacuum_eV": {"r²SCAN+rVV10": {"highest_filled": -8.17, "lowest_empty": -1.95}, "HSE06-D3(BJ)": {"highest_filled": -9.11, "lowest_empty": -1.7}}, "dipole_e_Å": -0.09, "angles_deg": {"Si85–O77–Si70": 141}}, {"state": "the arriving gas", "is": "a molecule of CF₂", "bonded_neighbours_Å": {"C146": "F148 1.31, F147 1.31"}, "bader_charges_e": {"C146": 1.35}, "homo_lumo_gap_eV": {"r²SCAN+rVV10": 4.25, "HSE06-D3(BJ)": 5.7}}, {"state": "the adsorbed complex", "is": "a minimum off the path, the lowest that was found with the gas whole, which may lie at another site", "energy_eV": -0.51, "lengths_Å": {"C146–H127": 1.97, "C146–F145": 2.91}, "bonded_neighbours_Å": {"H127": "O121 0.99", "F145": "Si85 1.57", "C146": "F147 1.29, F148 1.30"}, "bader_charges_e": {"H127": 0.69, "F145": -0.84, "C146": 1.38, "sum over the atoms from the gas": 0.05}, "gap_eV": {"r²SCAN+rVV10": 4.12, "HSE06-D3(BJ)": 5.65}, "dipole_e_Å": 0.14}, {"state": "the path's start", "is": "a minimum", "energy_eV": 0.15, "lengths_Å": {"Si85–C146": 2.01, "O77–C146": 2.7, "Si85–O77": 1.67}}, {"state": "the saddle", "is": "a saddle", "energy_eV": 0.58, "lengths_Å": {"Si85–C146": 1.85, "O77–C146": 1.82, "Si85–O77": 1.93}, "angles_deg": {"O77–Si85–C146": 57, "Si85–O77–C146": 59}, "imaginary_wavenumber_per_cm": 226, "stiff_vibrations_per_cm": [1409], "bonded_neighbours_Å": {"O77": "Si70 1.66, Si85 1.93", "Si85": "O78 1.59, O77 1.93, F145 1.60, F144 1.64, C146 1.85", "C146": "F148 1.28, F147 1.30, Si85 1.85"}, "bader_charges_e": {"O77": -1.38, "Si85": 3.23, "C146": 1.14, "sum over the atoms from the gas": -0.18}, "gap_eV": {"r²SCAN+rVV10": 5.53, "HSE06-D3(BJ)": 6.89}, "dipole_e_Å": -0.03}, {"state": "the path's end", "is": "a minimum", "energy_eV": -0.42, "lengths_Å": {"Si85–C146": 1.88, "O77–C146": 1.38, "Si85–O77": 2.65}, "bonded_neighbours_Å": {"O77": "C146 1.38, Si70 1.64", "Si85": "F144 1.57, F145 1.59, O78 1.58, C146 1.88", "C146": "F148 1.34, F147 1.38, O77 1.38, Si85 1.88"}, "bader_charges_e": {"O77": -1.4, "Si85": 3.16, "C146": 1.19, "sum over the atoms from the gas": -0.13}, "gap_eV": {"r²SCAN+rVV10": 6.21, "HSE06-D3(BJ)": 7.38}, "dipole_e_Å": -0.02}]}, "structures": {"about": "Positions in Å of the reacting groups and the atoms that hold them, with the vacuum along +z. The minima and saddles are r²SCAN+rVV10's. The slab is periodic in its plane, so two bonded atoms may be printed a cell apart.", "the path's start": "Si70 -5.94 9.08 12.54; O77 -5.01 10.26 13.11; O78 -2.75 11.16 13.68; Si85 -3.99 10.42 14.42; F144 -3.40 10.90 15.95; F145 -3.60 8.87 14.69; C146 -5.48 10.75 15.72; F147 -5.84 9.80 16.51; F148 -5.85 11.87 16.19", "the saddle": "Si70 -5.98 9.04 12.64; O77 -5.13 10.21 13.47; O78 -2.65 11.07 13.59; Si85 -3.53 10.16 14.54; F144 -2.60 10.20 15.89; F145 -3.43 8.58 14.34; C146 -5.19 10.55 15.25; F147 -5.85 9.63 15.88; F148 -5.74 11.69 15.41", "the path's end": "Si70 -6.03 8.97 12.57; O77 -5.16 10.13 13.33; O78 -2.34 11.16 13.67; Si85 -3.04 10.44 14.90; F144 -2.60 11.08 16.27; F145 -2.67 8.90 14.97; C146 -4.90 10.41 14.66; F147 -5.42 9.45 15.51; F148 -5.50 11.56 15.00"}, "notes_on_the_results": {"doubts": ["The path's start lies 0.66 eV above the adsorbed complex. No path up to it was converged, so a higher saddle may lie there."]}, "run_times": ["search for the step's paths with the learned potential PET-MAD and D3(BJ) (148 atoms): 5,637 s on 16 vCPUs (AMD EPYC).", "starts for a second search with the learned potential PET-MAD and D3(BJ) (148 atoms): 552 s on 8 vCPUs (AMD EPYC).", "searches for saddles and their ends with a learned potential, and not DFT (148 atoms): 59 s on one shared H100.", "single points on a second search's paths with the learned potential PET-MAD and D3(BJ) (148 atoms): 136 s on 4 vCPUs (AMD EPYC).", "search for the lowest product with the learned potential PET-MAD and D3(BJ) (148 atoms): 705 s on 16 vCPUs (AMD EPYC).", "first guesses at the step's saddles with the learned potential PET-MAD and D3(BJ) (148 atoms): 609 s on 16 vCPUs (AMD EPYC).", "relaxations with a learned potential, and not DFT (148 atoms): 47 s on one shared H100.", "checks of the proposed structures with the learned potential PET-MAD and D3(BJ) (148 atoms): 25 s on 8 vCPUs (AMD EPYC).", "single points of a molecule or a capped cluster in HSE06-D3(BJ), ωB97M-V, r²SCAN+rVV10, in a triple-zeta basis, in PySCF, 5 runs (3 to 13 atoms): 28 to 104 s each on 8 vCPUs (AMD EPYC, Intel Xeon).", "CCSD(T) of a molecule or a capped cluster in a triple-zeta basis, with MP2 in a quadruple-zeta one, in PySCF, 2 runs (3 to 10 atoms): 13 to 112 s each on 8 vCPUs (AMD EPYC).", "CCSD(T) of a molecule or a capped cluster in a triple-zeta basis, with MP2 in a quadruple-zeta one, in PySCF, 3 runs (13 atoms): 320 to 448 s each on 16 vCPUs (AMD EPYC)."]}